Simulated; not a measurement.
{"formula": "Li2VO2F", "space_group": "C2/m", "property": "magnetocrystalline anisotropy and orbital moments", "method": {"name": "r²SCAN with spin–orbit coupling, in the projected form, by second variation", "program": "dft", "known_error": "Our tests hardly cover such a crystal, and so don't give its error. r²SCAN has no unique form for spins that can tilt. On 60 random magnets with small cells, in the DFT code but with older PAW data and coarser k-meshes, the spin–orbit part in its multicollinear form, which we trust less, differed from the projected form's by a median of 21%, and had the other sign for 6. In the projected form, second variation came within 10% of self-consistent runs for 56 of the 58 of those that had both."}, "notes": ["These values belong to the calculated collinear order, which may well not be the real one, and another order would have others.", "Spin–orbit coupling is added to the collinear state by second variation. In r²SCAN the spin moments within atomic spheres are V ±1.41 μB. This calculation leaves out the U, so its moments and gap differ from the ground state's. Without spin–orbit coupling, and on a rough k-mesh, the gap is about 0.7 eV.", "The remaining notes are on the crystal's structure and ground state.", "In our tests on oxides, the gap in r²SCAN with a U missed measured ones by 0.5 eV on average, and was about as often too wide as too narrow.", "r²SCAN+U can choose the wrong magnetic order, or give one to a crystal that really has none.", "With a U, an order of the d orbitals can distort a crystal far more than it really does."], "caution": "Some of these results are doubtful; see the notes after them.", "values": {"anisotropy_constant_MJ_per_m3": 0.2, "anisotropy_energy_meV_per_magnetic_atom": 0.065, "easy_axis": "b", "hard_axis": "[−0.83 0 1]", "direction_is_clear_of_the_known_error": null, "orbital_moments_μB": {"spins along b": {"V": -0.035}, "spins along [1 0 0.42]": {"V": -0.03}}}, "structure": {"cell": {"a": 5.044, "b": 2.892, "c": 7.137, "beta": 90.6}, "sites": [["Li", "4i", 0.3323, 0, 0.3408], ["V", "2a", 0, 0, 0], ["O", "4i", 0.3382, 0, 0.8419], ["F", "2c", 0, 0, 0.5]], "relaxed_in": "r²SCAN+U (U = 1 eV on V)", "starting_structure": "a calculated one from the Materials Project"}, "ground_state": {"method": "r²SCAN+U", "program": "dft", "energy_above_hull_meV_per_atom": 4, "magnetic_order": "antiferromagnetic", "kind_of_order_is_decided_in_this_method": false}, "notes_on_the_results": {"notes": ["In the calculated order, spins are parallel out to 2.89 Å, and opposed in all of the V–V pairs at 2.91 Å. The real crystal's pattern can be another.", "These values may be far off, even in sign, since it is an insulator whose V has 2 of one spin's d orbitals, and none of the other's, over 80% full.", "The easiest direction comes out as b. Spins along [1 0 0.42] cost 0.065 meV per magnetic atom more, and along [−0.83 0 1], the hardest, 0.144. The barrier between the first two is K = 0.200 MJ/m³, to within about 0.001 from the k-points and their smearing. In our tests on insulators semilocal functionals have missed by as much as this K, so which direction is easiest is in some doubt.", "In meV per magnetic atom, the energy along [1 0 0.42] less that along b is made of +0.0386 from spin–orbit coupling in second variation and +0.0263 from the dipolar fields between the atoms (without a sample's shape). Half the change in each element's spin–orbit energy is Li +0.0000, V +0.0370, O +0.0016, F +0.0000. That splits what two elements cause together equally between them, and would add up to the first part if second order were exact.", "Orbital moments are means over a site's atoms, projected on orthogonalised (Löwdin) atomic orbitals, in second variation, and positive where parallel to the atom's spin.", "The dipolar part is summed over the spin density of the run without spin–orbit coupling. It leaves out each atom's field on itself, taking an atom to be all the points that lie nearest to it. With touching spheres as the atoms, it would be +0.0254 meV per magnetic atom, in place of +0.0263.", "In its projected form, r²SCAN sees the spin density only along the direction that is being tested, so a tilt of the spins away from that direction has no exchange field.", "The finest k-mesh has 1,200 points, with a smearing of 0.05 eV. The directions are compared by their free energies at that smearing. The PAW data and the cutoff, of 627 eV, are the defaults of the DFT code.", "The anisotropy is for 0 K, and includes the dipolar energy. We haven't tested the orbital moments against measurements. The anisotropy belongs to the distorted crystal, and can be quite different in space group P-3m1, with which the relaxation began.", "The remaining notes are on the crystal's structure and ground state.", "The crystal's structure is within 0.1 Å of space group P-3m1.", "The crystal's relaxation began in space group P-3m1 with 6 atoms in the primitive cell, and didn't keep that symmetry.", "The magnetic order is undecided, since the states that were compared may fill their orbitals differently."]}, "run_times": {"this_property": ["r²SCAN single point, 2 runs (12 atoms, spin-polarised): 14 s (96 k-points) and 14 s (150 k-points) on 4 vCPUs (Intel Xeon).", "NumPy and SciPy, dipolar sum over the spin density: 4 s on 4 vCPUs (Intel Xeon).", "r²SCAN single point with force-theorem magnetic anisotropy, continued from the converged state (12 atoms, 150 k-points, 1,200-point k-mesh for the non-self-consistent bands, spin-polarised): 2.4 min on 4 vCPUs (Intel Xeon).", "Together these used 12 vCPU-minutes."]}}